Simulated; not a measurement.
{"formula": "SrPbCr2O8", "space_group": "P-3m1", "property": "relaxed structure and formation energy", "method": {"name": "r²SCAN", "program": "dft", "known_error": "On oxides and halides in our tests, it missed measured formation enthalpies by 0.07 eV per atom and volumes by 1% on average. Its competing phases and elements may have used any of our builds. Put on one zero, their energies agreed within 0.13 meV per atom in nine of ten, but about one magnetic run in fifty ended in another state."}, "notes": ["A learned potential took the relaxation's first steps, and DFT finished it. No distortion of lower symmetry was looked for, except any that an order of spins or orbitals brings, so the crystal may be unstable against one.", "The values with spin–orbit coupling rest on a further run, with no atom moved. All the others leave it out. In our tests on four compounds of Pb, formation energies lay 0.12 eV per atom below measured enthalpies on average without the coupling, and 0.03 below with it.", "The hull is built from a list of measured and predicted phases of these elements, in the same method. Most of those were relaxed by a learned potential and then loosely by DFT, which in a few left the potential's cell as it was.", "In our tests the cohesive energies of 22 transition metals missed by 0.4 eV per atom on average, and a compound carries its elements' errors in proportion.", "Without spin–orbit coupling, which lowers free atoms of Tl, Pb, Bi and Po, the cohesive energy is too high.", "A label such as O1 counts that element's sites, in the structure's order.", "Our list of phases has no other structure of this formula, so none was compared.", "In a chromate or an alkali metal's vanadate, the gap in r²SCAN can be too wide, as four were by 15 to 23% in our tests."], "structure": {"cell": {"a": 5.642, "c": 7.588}, "sites": [["Sr", "1a", 0, 0, 0], ["Pb", "1b", 0, 0, 0.5], ["Cr", "2d", "1/3", "2/3", 0.1903], ["O", "2d", "1/3", "2/3", 0.9784], ["O", "6i", 0.1731, 0.8269, 0.2598]], "relaxed_in": "r²SCAN", "before_relaxation": {"source": "a calculated one from the Alexandria database", "space_group": "P-3m1", "cell": {"a": 5.748, "c": 7.62}, "sites": [["Sr", "1a", 0, 0, 0], ["Pb", "1b", 0, 0, 0.5], ["Cr", "2d", "1/3", "2/3", 0.1922], ["O", "2d", "1/3", "2/3", 0.9782], ["O", "6i", 0.173, 0.827, 0.2611]]}}, "values": {"formation_energy_eV_per_atom": -2.085, "energy_above_hull_meV_per_atom": 74, "cohesive_energy_eV_per_atom": 4.94, "band_gap_eV": 2.55, "gap_is_direct": false, "least_direct_gap_eV": 2.75, "density_g_per_cm3": 4.18, "volume_Å3_per_atom": 17.43, "magnetic_order": "none", "formation_energy_with_spin_orbit_eV_per_atom": -2.055, "band_gap_with_spin_orbit_eV": 2.5, "least_direct_gap_with_spin_orbit_eV": 2.62, "dimensions_of_bonding": 3, "is_polar": false, "nearest_neighbours_Å": {"Cr–O": 1.61, "Pb–O": 2.49, "Sr–O": 2.6}, "neighbours": {"Sr": "12 O (6 at 2.60 and 6 at 3.26 Å)", "Pb": "6 O at 2.49 Å", "Cr": "4 O (1 at 1.61 and 3 at 1.65 Å) [CrO₄ tetrahedron]", "O1": "1 Cr at 1.61 Å and 3 Sr at 3.26 Å", "O2": "1 Cr at 1.65 Å, 1 Pb at 2.49 Å and 1 Sr at 2.60 Å"}, "shortest_distances_of_other_pairs_Å": {"Sr–Cr": 3.56, "Sr–Pb": 3.79}, "lowest_mixture_of_other_formulas": [{"formula": "PbCrO4", "space_group": "P2_1/c", "share_of_atoms": 0.5, "formation_energy_eV_per_atom": -1.765, "structure_is_from": "the Materials Project"}, {"formula": "SrCrO4", "space_group": "P2_1/c", "share_of_atoms": 0.5, "formation_energy_eV_per_atom": -2.553, "structure_is_from": "the Materials Project"}], "energy_above_that_mixture_meV_per_atom": 74}, "notes_on_the_results": {"notes": ["Through its 12 O, Sr shares faces with 2 Pb, and edges with 6 Sr and 6 Cr. Through its 6 O, Pb shares faces with 2 Sr, and corners with 6 Cr. Through its 4 O, Cr shares edges with 3 Sr, and corners with 3 Pb.", "The formation energy is relative to fcc Sr (ferromagnetic in r²SCAN, unlike the real metal; the moments lower that metal by about 8 meV per Sr atom), fcc Pb, antiferromagnetic bcc Cr and O₂ molecules.", "No moments survive from a start with parallel spins.", "The band gap is indirect, from K to L. The least direct gap lies at a point near k = (0.3, 0.32, 0.15). Here k is in the reciprocal axes of the conventional cell."]}, "run_times": {"relaxation_and_ground_state": ["The learned potential PET-OMat, first guess at the structure, which DFT may not use (12 atoms): 9 s on 4 vCPUs (Intel Xeon).", "r²SCAN single point, 3 runs (12 atoms): from 7 s (36 k-points) to 29 s (240 k-points) on 4 vCPUs (Intel Xeon), summing to 48 s.", "r²SCAN relaxation (12 atoms, 48 k-points, 7 steps): 20 s on 4 vCPUs (Intel Xeon).", "r²SCAN single point with band energies, 6 runs (12 atoms, 48 k-points): from 10 s (bands at 7 k-points) to 21 s (bands at 40 k-points) on 4 vCPUs (Intel Xeon), summing to 90 s.", "r²SCAN+SOC single point with band energies (12 atoms, 36 k-points, bands at 12 k-points): 12 s on 16 vCPUs (Intel Xeon).", "Together these used 14 vCPU-minutes."]}}